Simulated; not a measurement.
{"formula": "Al2SiO5", "space_group": "Pnma", "property": "point defect", "of": {"defect": "Ti on Al's site", "site": ["Al", "4c", 0.1549, 0.25, 0.3575]}, "method": {"name": "HSE06 supercell at one k-point, with the atoms held where r²SCAN left them after a search in PBEsol, and corrected for its size", "program": "VASP 6.6.1, with our DFT code for the band gap and the permittivities, and pydefect 0.10.1 for the correction", "known_error": "Twelve levels of V to Ni in five semiconductors, none an oxide or halide, lay 0.2 eV too near the valence band on average and up to 0.75."}, "notes": ["VASP then ran HSE06 on five of the defect's structures and on the perfect cell, with the atoms held. Those are the states that were stable in r²SCAN or might become so, with any other spin that lay lowest in PBEsol but that neither of the two could hold, and the hybrid hasn't tested any other charge. The valence-band top is the perfect cell's highest level, moved by r²SCAN's step from its k-point to the true top, and the gap of 7.1 eV is HSE06's by our DFT code.", "Where Ti has a partly filled d or f shell, its levels are less sure, since its structures and spins come from semilocal functionals, and a hybrid too can misplace such a shell.", "Each charge's spin was chosen at a k-point that splits degenerate levels, and in PBEsol unless another came close there, so a higher one may be the true one. Only the nearest neighbours are listed, so longer bonds may be left out.", "The remaining notes are on the crystal's structure and ground state.", "The gap in r²SCAN is typically 20 to 30% too narrow, by our tests."], "caution": "Some of these results are doubtful; see the notes after them.", "structure": {"cell": {"a": 7.68, "b": 5.767, "c": 7.499}, "sites": [["Al", "4a", 0, 0, 0], ["Al", "4c", 0.1549, 0.25, 0.3575], ["Si", "4c", 0.3403, 0.25, 0.8464], ["O", "4c", 0.0017, 0.25, 0.5231], ["O", "4c", 0.0665, 0.25, 0.1431], ["O", "4c", 0.4091, 0.25, 0.6399], ["O", "8d", 0.2227, 0.0143, 0.8742]], "relaxed_in": "r²SCAN", "starting_structure": "a measured one from the Crystallography Open Database"}, "values": {"host_band_gap_eV": 7.07, "stable_charges": null, "transition_levels": [{"charges": "+1/0", "above_valence_band_eV": 4.03, "below_conduction_band_eV": 3.05}, {"charges": "0/-2", "above_valence_band_eV": null, "below_conduction_band_eV": null}]}, "ground_state": {"method": "r²SCAN", "program": "our DFT code", "energy_above_hull_meV_per_atom": 0, "magnetic_order": "none"}, "notes_on_the_results": {"notes": ["Charges from +1 to −3 were calculated, in a supercell of 64 atoms whose images lie 9.5 Å apart. There, at one mean-value k-point, away from Γ, VASP relaxed 22 defect structures with PBEsol, and then, with r²SCAN, the best at each charge that the defect held. A relaxation stops, often at its first step in the second functional, once it is predicted to gain under 4 meV more in the first or 8 meV in the second, and that gain is counted. One that runs out of steps may have up to 50 meV left. The size correction (after Kumagai and Oba) uses a static permittivity of 6.5 to 7.5 by axis. Of two sites it is on the one that is lowest at a charge of +1, by 0.18 eV in PBEsol. Its other charges were started only there, and on another site its levels may differ.", "The study in r²SCAN has these doubts. The closed shell at a charge of −1 came out unstable beside a stable open one, from whose structure it wasn't started. So a lower form or spin of it may have been missed, and its energy and levels aren't settled. The hybrid ran only on its structures, so a level beside a charge of −1 isn't settled here either.", "As the Fermi level rises through the gap, the defect's charge seems to go from +1 to 0, then −2. (+1/0) lies 4.03 eV above the valence-band top and 3.05 eV below the conduction-band bottom. (0/−2) isn't settled, and came out 6.43 eV above the valence-band top and 0.64 eV below the conduction-band bottom. It takes more than one electron at once (negative U), and there the charge −1 lies 0.64 eV higher.", "Counting from the valence-band top, the study from r²SCAN's energies, in the same gap, has (+1/0) at 4.43 eV; (0/−2) at 6.36 eV. Not all of that study's levels are settled.", "At a charge of +1, it has 4 O at 1.77 to 1.85 Å, where Al had 4 O at 1.71 to 1.80 Å. At a charge of 0, with one unpaired electron and 98% of the atoms' spin on one Ti, it has 4 O at 1.84 to 1.99 Å, where Al had 4 O at 1.71 to 1.80 Å. At a charge of −2, with one unpaired electron and 94% of the atoms' spin on one Ti, it has 4 O at 1.96 to 2.13 Å, where Al had 4 O at 1.71 to 1.80 Å, and lies 0.5 Å off the site, and one O atom has moved 1.4 Å off its site.", "HSE06 often makes so wide a gap too narrow, by a few tenths of an eV or, in the widest, by over 2 eV, so levels may lie further from one edge or both than is given, and one just inside the true gap may be missed.", "Another form of this crystal is 5 meV per atom lower, so this one may be unstable to a distortion that this supercell can't hold."]}, "run_times": {"this_property": ["Our DFT code, r²SCAN single point (32 atoms, 36 k-points): 11 s on 4 vCPUs (AMD EPYC).", "Our DFT code, HSE06 single point with band energies (32 atoms, 16 k-points, bands at 2 k-points): 62 s on 16 vCPUs (AMD EPYC).", "Our DFT code, r²SCAN single point with band energies (32 atoms, 54 k-points, bands at 4 k-points): 15 s on 4 vCPUs (AMD EPYC).", "Our DFT code, r²SCAN DFPT Γ-point phonons, permittivity and Born charges with their ground state (32 atoms, 36 k-points, further k-points of its own for the field's response): 47 s on 16 vCPUs (AMD EPYC).", "pydefect, finite-size charge corrections, 27 runs: 1 to 3 s each on 4 vCPUs, summing to 56 s.", "Its runs, timed or not, include those on the perfect crystal, and the semilocal search for the defect's structures."]}}